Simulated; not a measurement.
{"formula": "CrF3·9H2O", "space_group": "R3", "property": "band gap and magnetic moments under pressure", "method": {"name": "r²SCAN+U+rVV10 (U = 1 eV on Cr), from cells of slightly less and more volume with the shape and atoms relaxed, at 0 K", "program": "dft", "known_error": "In our tests of r²SCAN on nine mostly stiff crystals without moments, the gap's dE/d ln V was on average 1.0 eV from the measured one and its dE/dP 7 meV per GPa, though a soft crystal's error per GPa can be many times that, and those tests say nothing of a magnet's slopes."}, "notes": ["Its molecules, chains or layers are only weakly bound to one another, so the modulus, and any slope per GPa, is rough.", "The remaining notes are on the crystal's structure and ground state.", "In our tests on oxides, the gap in r²SCAN with a U missed measured ones by 0.5 eV on average, and was about as often too wide as too narrow.", "r²SCAN+U+rVV10 can choose the wrong magnetic order, or give one to a crystal that really has none."], "caution": "The crystal's structure or ground state is in some doubt; see the notes after the results.", "structure": {"cell": {"a": 10.603, "c": 8.226}, "sites": [["Cr", "3a", 0, 0, 0], ["O", "9b", -0.0036, 0.1517, 0.1345], ["O", "9b", 0.1535, 0.1559, 0.868], ["O", "9b", 0.1852, 0.4285, 0.1001], ["H", "9b", 0.0451, 0.8551, 0.758], ["H", "9b", 0.0771, 0.4821, 0.7847], ["H", "9b", 0.1447, 0.4807, 0.162], ["H", "9b", 0.1484, 0.739, 0.5563], ["H", "9b", 0.1772, 0.7202, 0.1528], ["H", "9b", 0.1833, 0.0441, 0.2466], ["F", "9b", 0.0858, 0.5719, 0.2496]], "relaxed_in": "r²SCAN+U+rVV10 (U = 1 eV on Cr)", "starting_structure": "a calculated one from the Materials Project"}, "values": {"gap_slope_with_pressure_meV_per_GPa": 56.8, "gap_slope_with_log_volume_eV": -1.89, "least_direct_gap_slope_with_log_volume_eV": -1.96, "log_moment_slope_with_log_volume": -0.04, "hydrostatic_bulk_modulus_GPa": 33.2}, "ground_state": {"method": "r²SCAN+U+rVV10", "program": "dft", "energy_above_hull_meV_per_atom": 5, "band_gap_eV": 4.34, "magnetic_order": "ferromagnetic", "kind_of_order_is_decided_in_this_method": false}, "notes_on_the_results": {"notes": ["With 2% less and more volume (steps of 0.02 in ln V), and the shape and atoms relaxed, in the same magnetic order, the pressure changes by +0.67 and −0.66 GPa, which is a bulk modulus of 33.2 GPa. Each 1% of volume changes a by 0.54% and c by −0.08%.", "The r²SCAN+U+rVV10 gap changes by +36 meV when squeezed and by −39 meV when stretched, so dE/d ln V is −1.89 eV and dE/dP is 56.8 meV per GPa.", "The least direct gap changes by +37 meV when squeezed and by −41 meV when stretched, so its dE/d ln V is −1.96 eV and its dE/dP is 58.9 meV per GPa.", "The integral of the spin density's size, which is 0.10 μB per atom, changes by +0.08% when squeezed and by −0.07% when stretched, so d ln m/d ln V is −0.04. The net moment doesn't change.", "The remaining notes are on the crystal's structure and ground state.", "The magnetic order is undecided, since the lowest states are too close to rank with confidence."]}, "run_times": {"this_property": ["r²SCAN+U+rVV10 relaxation in a fixed cell, 7 runs (31 atoms, 160 k-points, spin-polarised): from 21 s (1 step) to 69 s (6 steps) on 16 vCPUs, summing to 4.9 min.", "r²SCAN+U+rVV10 single point with band energies, 3 runs (31 atoms, 160 k-points, spin-polarised): from 19 s (bands at 40 k-points) to 21 s (bands at 26 k-points) on 16 vCPUs (AMD EPYC), summing to 60 s.", "Together these used 94 vCPU-minutes."]}}